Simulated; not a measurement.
{"formula": "Nd2Be2SiO7", "space_group": "P-42_1m", "property": "Pockels effect", "method": {"name": "r²SCAN perturbation theory for χ⁽²⁾, the Raman tensors, the Born charges and the vibrations at Γ, in a clamped cell at 0 K and at low optical frequency", "program": "Our DFT code, with our own scripts for combining those by Veithen, Gonze and Ghosez's formula", "known_error": "In our tests on ten bulk crystals with gaps over 1.5 eV in r²SCAN, a main entry was typically 16% from the measured one and 0.6 to 1.3 times it, but three or four times off against films of AlN and GaN, and other entries were rougher."}, "notes": ["r is in Voigt's notation, with x, y and z along a, b and c. Symmetry gives the entries that aren't listed, and all change sign in the inverted crystal.", "Each largest value is over all polarisations of the light and directions of the field. The field's sense, which isn't given, is the one that makes r positive, and its parts' signs follow that.", "A field E changes the refractive index n by −n³rE/2.", "The tests that give the known error had no compound of Nd.", "The remaining notes are on the crystal's structure and ground state.", "Nd is calculated as trivalent, with its 4f electrons held in the core, so their moment and levels are left out. Its PAW file is pslibrary's, regenerated with an added f projector that was set by agreement with VASP.", "The gap in r²SCAN is usually too narrow, but the 4f levels that are left out, above all Pr's and Tb's, can really lie inside a wide gap, and make the real one narrower still."], "values": {"largest_r_pm_per_V": 0.45, "largest_n3r_pm_per_V": 2.92, "largest_n3r_over_the_permittivity_along_the_field_pm_per_V": 0.28, "of_the_largest_r": {"light_polarised": "at θ = 51° from z and φ = 45° from x", "field": "at θ = 63° from z and φ = 45° from x", "electrons_part_pm_per_V": 0.21, "ions_part_pm_per_V": 0.24, "clamped_permittivity_along_the_field": 10.5, "vibrations_that_give_most": [{"frequency_cm-1": 385, "part_pm_per_V": 0.26, "kinetic_energy": "83% on O"}, {"frequency_cm-1": 423, "part_pm_per_V": -0.13, "kinetic_energy": "68% on O and 28% on Be"}, {"frequency_cm-1": 287, "part_pm_per_V": 0.13, "kinetic_energy": "96% on O"}]}, "of_the_largest_n3r_over_the_permittivity": {"light_polarised": "at θ = 54° from z and φ = 45° from x", "field": "at θ = 53° from z and φ = 45° from x", "refractive_index": 1.868, "r_pm_per_V": 0.44, "electrons_part_pm_per_V": 0.21, "ions_part_pm_per_V": 0.24, "clamped_permittivity_along_the_field": 10.3, "vibrations_that_give_most": [{"frequency_cm-1": 385, "part_pm_per_V": 0.22, "kinetic_energy": "83% on O"}]}, "r_pm_per_V": {"r41": -0.41, "r63": -0.34}, "electrons_parts_pm_per_V": {"r41": -0.18, "r63": -0.17}, "ions_parts_pm_per_V": {"r41": -0.23, "r63": -0.16}, "refractive_indices_for_light_polarised": {"across c": 1.881, "along c": 1.841}}, "structure": {"cell": {"a": 7.471, "c": 4.872}, "sites": [["Nd", "4e", 0.1604, 0.6604, 0.494], ["Be", "4e", 0.365, 0.865, 0.0359], ["Si", "2a", 0, 0, 0], ["O", "2c", 0, 0.5, 0.8312], ["O", "4e", 0.3592, 0.8592, 0.7128], ["O", "8f", 0.0766, 0.1641, 0.8103]], "relaxed_in": "r²SCAN", "starting_structure": "a measured one from the Crystallography Open Database"}, "ground_state": {"method": "r²SCAN", "program": "our DFT code", "energy_above_hull_meV_per_atom": 0, "magnetic_order_without_4f_moments": "none"}, "notes_on_the_results": {"notes": ["The electrons' response keeps r²SCAN's own gap, which is about 5.6 eV on its k-mesh, though a mesh can miss the band edges. The cell is clamped, as above its acoustic resonances, so the part that a piezoelectric strain adds is left out.", "The product n³r is largest for about the same light and field as r."]}, "run_times": {"this_property": ["Our DFT code, r²SCAN DFPT Raman tensors and χ⁽²⁾ with their ground state (24 atoms, 36 k-points, 96-point k-mesh for the field's response in a reduced basis): 12 min on 16 vCPUs (Intel Xeon).", "Our DFT code, r²SCAN DFPT Γ-point phonons, permittivity and Born charges with their ground state (24 atoms, 45 k-points, 96-point k-mesh for the field's response in a reduced basis): 6.6 min on 16 vCPUs (Intel Xeon).", "Together these used 5.1 vCPU-hours."]}}